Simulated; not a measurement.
{"formula": "CaMgAu", "space_group": "P4/nmm", "property": "Mössbauer parameters", "of": {"nucleus": "197Au"}, "method": {"name": "r²SCAN", "program": "dft", "known_error": "Those of linear gold(I) were 11 to 38% too small, and those of square-planar gold(III) up to 1.9 mm/s off, most of all where the measured one is near zero."}, "notes": ["Spin–orbit coupling is left out, which can move the gradients at and beside Au. In our tests it moved some heavy elements' by next to nothing, and Bi's in Bi₂Se₃ by over half.", "The line was fitted to shifts from −1.47 to +2.45 mm/s, so one outside that range may be further off."], "caution": "The crystal's structure or ground state is in some doubt; see the notes after the results.", "values": {"sites": {"Au": {"isomer_shift_mm_per_s": null, "quadrupole_splitting_mm_per_s": -0.5, "Vzz_1e21_V_per_m2": -4.75, "asymmetry": 0, "Vzz_axis": "along c"}}}, "structure": {"origin_choice": 2, "cell": {"a": 4.339, "c": 7.628}, "sites": [["Ca", "2c", 0.25, 0.25, 0.355], ["Mg", "2a", 0.75, 0.25, 0], ["Au", "2c", 0.25, 0.25, 0.7692]], "relaxed_in": "r²SCAN", "starting_structure": "a calculated one from the Alexandria database"}, "ground_state": {"method": "r²SCAN", "program": "dft", "energy_above_hull_meV_per_atom": 26, "magnetic_order": "none"}, "notes_on_the_results": {"notes": ["The parameters are for atoms at rest. Velocities are for the γ ray of 77.3 keV. The splitting has the sign of eQVzz, for the ground level's tabulated quadrupole moment Q of +547 mb (Stone, IAEA, INDC(NDS)-0833, 2021).", "At Au the isomer shift comes out as +6.47 mm/s.", "By Löwdin's projections in the DFT code, Au's d orbitals hold 9.76 electrons, and dxy + dx²−y² − (dxz + dyz)/2 − dz² is 0.00, with z along the axis of Vzz. These counts move charge from anions to cations, so they compare only between sites with like neighbours, and to about 0.03 electron. A positive imbalance makes Vzz more positive, but uneven p orbitals, which aren't counted, often outweigh it.", "The isomer shift is against a source in Pt, from the density at the nucleus by a straight line that is fitted to the measured shifts of 12 sites. It misses those by nearly a fifth of their range, so the shift isn't given as a value.", "The remaining notes are on the crystal's structure and ground state.", "The crystal lies 26 meV per atom above another structure of this formula, one from OQMD in space group Pnma."]}, "run_times": {"this_property": ["r²SCAN single point with electric field gradients (6 atoms, 2,744 k-points): 59 s on 4 vCPUs (Intel Xeon).", "r²SCAN single point with electric field gradients on a coarser k-mesh as a check (6 atoms, 1,280 k-points): 35 s on 4 vCPUs (Intel Xeon).", "r²SCAN single point (6 atoms, 640 k-points): 11 s on 4 vCPUs (AMD EPYC).", "Together these used 7.0 vCPU-minutes."]}}